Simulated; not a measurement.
{"formula": "Cr2NiIr2", "space_group": "C2/m", "property": "magnetic moments under pressure", "method": {"name": "r²SCAN, from cells of slightly less and more volume with the shape and atoms relaxed, at 0 K", "program": "dft", "known_error": "In our tests of r²SCAN on three strongly magnetic metals, the net moment's fall with pressure was within 12% of the measured one in two of them, but three times too small in YFe₂, and in 29 crystals whose d ln m/d ln V was 1 or more, another meta-GGA found no magnetic order in half, and typically differed by a factor of two in the rest."}, "notes": ["r²SCAN can give V, Cr or Mn moments that are too large, or that the real metal lacks, and may then make it far too soft. In one test, on ten metals in which a third or more of the atoms were of those elements and had at least 1 μB, three bulk moduli were 24 to 43% below the measured ones, and the rest within 18%.", "The values leave out spin–orbit coupling.", "The remaining notes are on the crystal's structure and ground state.", "r²SCAN puts the magnetic metals Cr, Fe and Co too low in energy beside many of their compounds, so one that has been made can seem unstable, most of all where that element is among its competing phases.", "r²SCAN can give a metal moments that are too large, or that the real one lacks, and can choose the wrong order."], "structure": {"cell": {"a": 8.244, "b": 3.72, "c": 5.898, "beta": 134.22}, "sites": [["Cr", "4i", 0.4074, 0, 0.6139], ["Ni", "2a", 0, 0, 0], ["Ir", "4i", 0.2039, 0, 0.7974]], "relaxed_in": "r²SCAN", "starting_structure": "a calculated one from the Alexandria database"}, "values": {"log_moment_slope_with_log_volume": 2.19, "hydrostatic_bulk_modulus_GPa": 217}, "ground_state": {"method": "r²SCAN", "program": "dft", "energy_above_hull_meV_per_atom": 107, "magnetic_order": "antiferromagnetic"}, "notes_on_the_results": {"notes": ["With 2% less and more volume (steps of 0.02 in ln V), and the shape and atoms relaxed, in the same magnetic order, the pressure changes by +4.54 and −4.14 GPa, which is a bulk modulus of 217 GPa. Each 1% of volume changes a by 0.34%, b by 0.34% and c by 0.30%, and the angles too.", "The integral of the spin density's size, which is 1.14 μB per atom, changes by −4.55% when squeezed and by +4.21% when stretched, so d ln m/d ln V is 2.19."]}, "run_times": {"this_property": ["r²SCAN relaxation in a fixed cell, 7 runs (5 atoms, 1,296 k-points, spin-polarised): from 33 s (2 steps) to 65 s (4 steps) on 16 vCPUs (Intel Xeon), summing to 5.4 min."]}}